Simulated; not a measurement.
{"formula": "CsKNbCl6", "space_group": "P-31c", "property": "refractive index and optical absorption", "method": {"name": "r²SCAN+rVV10 by independent particles, moved to HSE06's gap, without excitons, local fields, phonons or spin–orbit coupling", "program": "dft", "known_error": "We have no test on magnets, and in our tests on 54 other crystals with direct gaps over 1.2 eV, it missed the refractive index measured below the gap by 3% on average."}, "notes": ["The onsets share the error of HSE06's gap. In our one test on a magnet of a 4d or 5d metal HSE06's gap was about 2 eV wider than the measured one, and in 44 magnetic insulators of 3d metals it missed by 0.7 eV on average.", "The remaining notes are on the crystal's structure and ground state.", "Without a U, the gap in r²SCAN+rVV10 of a compound with moments on an open d shell can be several times too narrow.", "r²SCAN+rVV10 can choose the wrong magnetic order, or give one to a crystal that really has none."], "caution": "Some of these results are doubtful; see the notes after them.", "values": {"refractive_index_at_long_wavelengths": 1.69, "electronic_permittivity": 2.87, "refractive_index_at_589_nm": 1.68, "refractive_index_at_589_nm_by_polarisation": {"across c": 1.69, "along c": 1.67}, "birefringence_at_long_wavelengths": 0.018, "birefringence_at_589_nm": 0.045, "abbe_number": null, "onset_of_direct_absorption_at_1_per_μm_eV": 1.76, "onset_above_band_gap_eV": 0.11, "onset_of_direct_absorption_at_10_per_μm_eV": 4.7, "direct_absorption_at_589_nm_per_μm": 0, "efficiency_of_an_ideal_solar_cell_0.5_μm_thick_by_direct_absorption_percent": 6.2}, "structure": {"cell": {"a": 7.582, "c": 12.627}, "sites": [["Cs", "2b", 0, 0, 0], ["K", "2c", "1/3", "2/3", 0.25], ["Nb", "2d", "2/3", "1/3", 0.25], ["Cl", "12i", 0.0669, 0.4135, 0.6379]], "relaxed_in": "r²SCAN+rVV10", "starting_structure": "a calculated one from the Alexandria database"}, "ground_state": {"method": "r²SCAN+rVV10", "program": "dft", "energy_above_hull_meV_per_atom": 92, "magnetic_order": "ferromagnetic", "kind_of_order_is_decided_in_this_method": false}, "notes_on_the_results": {"notes": ["Every transition is moved up by 1.18 eV, which makes the least direct gap 1.66 eV, as in HSE06. That is also its band gap.", "The transition across r²SCAN+rVV10's least direct gap, at Γ, is forbidden or nearly so: its Kane energy 2|p|²/m is under 0.01 eV. No transition at that point up to 3.0 eV higher has a mean Kane energy of 1 eV.", "The polarisations' onsets lie close together: their spread, from where one reaches 1 per μm to where all do, is 0.02 eV.", "Up to 9 eV, the mean ε₂, smoothed by 0.1 eV, has 5 peaks, of which the lowest in energy and the most prominent are 0.39 at 1.8 eV, 3.1 at 5.1 eV, 3.3 at 7.6 eV and 4.6 at 8.7 eV.", "The mean index rises by 0.1715 from 656 to 486 nm, for an Abbe number of 4.0, which doesn't count, since the crystal absorbs at or near those wavelengths.", "Sunlight (AM1.5G) offers 23.9 mA/cm² above the band gap of 1.66 eV, of which a film 500 nm thick on a mirror, with no reflection at its front, absorbs 5.1. With only the radiative loss of a perfect absorber with that gap, a film's efficiency would be 6.2%. That is as uncertain as the absorption near the edge.", "The shift exceeds the gap that it corrects, so the strength of the absorption near the edge is uncertain. Where that absorption is strong, the index is uncertain too, even at long wavelengths. In a magnet one shift for all transitions is crude, and those within an ion's own shell, which colour many such crystals, are missing. Its magnetic order, with its orbitals, has less symmetry than the given structure, and so adds to any difference between polarisations. Domains, or warmth, would average that part out.", "The order of its spins splits polarisations that the given structure makes alike, so the spread of the onsets is unsure, and the birefringence may owe something to that order.", "The remaining notes are on the crystal's structure and ground state.", "The magnetic order is undecided, since the lowest states are too close to rank with confidence. The spins lie 7.6 Å or more apart and hardly couple, so they would be paramagnetic at all but the lowest temperatures.", "The gap depends on the order: in r²SCAN+rVV10 and on the same k-points, another state, with opposed spins and no net moment, has a gap that is 0.09 eV wider.", "A distortion to a lower symmetry strains the crystal by up to 0.3% and shifts atoms by up to 0.05 Å, which is averaged out in the structure that is given."]}, "run_times": {"this_property": ["HSE06 single point with band energies (18 atoms, 18 k-points, bands at 4 k-points, spin-polarised): 70 s on 32 vCPUs (Intel Xeon).", "r²SCAN+rVV10 single point with independent-particle optics (18 atoms, 60 k-points, 30-point k-mesh for the optics, 191 bands, k·p interpolation between the k-points, spin-polarised): 1.7 min on 16 vCPUs (Intel Xeon).", "r²SCAN+rVV10 single point with independent-particle optics (18 atoms, 60 k-points, 1 k-point for the optics, 35 empty bands, spin-polarised): 80 s on 16 vCPUs (Intel Xeon).", "Together these used 86 vCPU-minutes."]}}